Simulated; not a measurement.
{"formula": "ZnAuF5", "space_group": "P-1", "property": "band gap", "method": {"name": "HSE06, without phonons or spin–orbit coupling, but for the values that name the coupling", "program": "dft", "known_error": "In our one test on a compound with trivalent Cu, Ag or Au, the mixed-valent AgO, HSE06's gap was a few tenths of an eV narrower than the measured one, though it often overstates other metals' gaps between d levels."}, "notes": ["If this gap lies between the filled and the empty d levels of Au, excitations within that shell can absorb light far below it.", "The change that spin–orbit coupling makes to the gap is from HSE06 made self-consistent with it.", "Coordinates of k are in the reciprocal axes of the conventional cell."], "values": {"band_gap_eV": 3.84, "gap_type": "indirect", "valence_top_at": "zone-boundary point k = (0.5, 0, 0)", "conduction_bottom_at": "zone-boundary point k = (0, 0.5, −0.5)", "least_direct_gap_eV": 4.15, "least_direct_gap_at": "zone-boundary point k = (0.5, 0, −0.5)", "band_gap_with_spin_orbit_eV": 3.89, "least_direct_gap_with_spin_orbit_eV": 4.25}, "structure": {"cell": {"a": 3.826, "b": 4.987, "c": 5.479, "alpha": 91.11, "beta": 98.07, "gamma": 109.31}, "sites": [["Zn", "1a", 0, 0, 0], ["Au", "1g", 0, 0.5, 0.5], ["F", "1d", 0.5, 0, 0], ["F", "2i", 0.1414, 0.3699, 0.8165], ["F", "2i", 0.1875, 0.2345, 0.3429]], "relaxed_in": "r²SCAN", "starting_structure": "a calculated one, made by putting other elements into a structure from the Materials Project or the Crystallography Open Database and relaxing it with the learned potential PET-OMat"}, "ground_state": {"method": "r²SCAN", "program": "dft", "energy_above_hull_meV_per_atom": 11, "band_gap_eV": 2.14, "band_gap_with_spin_orbit_eV": 2.17, "magnetic_order": "none"}, "notes_on_the_results": {"notes": ["In hindsight, the test on AgO probably shows no error of HSE06's."]}, "run_times": {"this_property": ["HSE06 single point (7 atoms, 96 k-points): 12 s on 16 vCPUs (AMD EPYC).", "HSE06 single point with band energies (7 atoms, 60 k-points, bands at 3 k-points): 13 s on 16 vCPUs (AMD EPYC).", "HSE06+SOC single point with band energies (7 atoms, 60 k-points, bands at 3 k-points): 58 s on 16 vCPUs (AMD EPYC).", "Together these used 22 vCPU-minutes."]}}